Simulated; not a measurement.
{"formula": "PbZnVO4(OH)", "space_group": "Pnma", "property": "dielectric response", "method": {"name": "r²SCAN perturbation theory, at 0 K", "program": "dft", "known_error": "In our tests of r²SCAN on salts of Pb or Bi, without spin–orbit coupling, no electronic permittivity under 10 was compared with a measurement, but no tested crystal was molecular or hydrogen-bonded."}, "notes": ["Harmonic stretches of bonds to H lie several per cent above the real ones.", "The indices and the reflectance, at normal incidence, hold well below the gap and above the vibrations, and the polarisability is by Clausius and Mossotti's relation. A single permittivity is a mean over directions, and the single index and the reflectance follow from the mean electronic permittivity. The principal indices are listed lowest first, and the birefringence is their spread.", "Tensors have x along a and y in the plane of a and b, and a Born tensor is that of the atom at its site's listed position, with a row for each direction of the field. An element's sites are numbered in the structure's order.", "The listed frequencies are harmonic, at Γ and transverse, with each degenerate set given once, and a negative one is imaginary. Stability away from Γ wasn't calculated.", "The remaining notes are on the crystal's structure and ground state.", "In our tests on thirteen oxides of pentavalent V, the gap in r²SCAN was from 13% narrower than the measured one to 30% wider, and more often wider."], "structure": {"cell": {"a": 7.584, "b": 6.064, "c": 9.406}, "sites": [["Pb", "4c", 0.1295, 0.25, 0.3257], ["Zn", "4a", 0, 0, 0], ["V", "4c", 0.1344, 0.25, 0.6895], ["O", "4c", 0.1457, 0.25, 0.0681], ["O", "4c", 0.3127, 0.25, 0.5733], ["O", "4c", 0.4562, 0.25, 0.9146], ["O", "8d", 0.1261, 0.0114, 0.7925], ["H", "4c", 0.2584, 0.25, 0.0169]], "relaxed_in": "r²SCAN", "starting_structure": "a calculated one from the Materials Project"}, "values": {"static_permittivity": null, "electronic_permittivity": 4.59, "ionic_permittivity": null, "refractive_index": 2.14, "principal_refractive_indices": [2.083, 2.168, 2.175], "birefringence": 0.091, "reflectance_below_the_gap": 0.132, "electronic_polarisability_Å3_per_formula_unit": 14.1, "static_permittivity_tensor": null, "electronic_permittivity_tensor": [[4.34, 0, 0], [0, 4.73, 0], [0, 0, 4.7]], "born_charges_e": [{"site": "Pb", "mean": 3.47, "tensor": [[3.3, 0, 0.08], [0, 3.45, 0], [-0.53, 0, 3.66]]}, {"site": "Zn", "mean": 2.59, "tensor": [[2.6, -0.33, 0.06], [0.23, 2.31, -0.35], [0.06, -0.14, 2.87]]}, {"site": "V", "mean": 3.72, "tensor": [[3.21, 0, -0.02], [0, 4.33, 0], [-0.37, 0, 3.63]]}, {"site": "O1", "mean": -1.83, "tensor": [[-1.73, 0, 0.13], [0, -1.44, 0], [0.25, 0, -2.33]]}, {"site": "O2", "mean": -2.05, "tensor": [[-2.64, 0, 0.9], [0, -1.08, 0], [1.3, 0, -2.42]]}, {"site": "O3", "mean": -1.8, "tensor": [[-2.47, 0, 0.95], [0, -0.86, 0], [0.97, 0, -2.06]]}, {"site": "O4", "mean": -2.38, "tensor": [[-1.67, 0.12, -0.14], [0.18, -3.51, 1.39], [-0.06, 1.29, -1.97]]}, {"site": "H", "mean": 0.67, "tensor": [[1.09, 0, -0.47], [0, 0.31, 0], [-0.51, 0, 0.59]]}], "infrared_active_frequencies_cm-1": [61, 61, 67, 84, 94, 107, 120, 121, 129, 131, 151, 156, 170, 178, 199, 199, 200, 214, 224, 259, 317, 323, 332, 334, 338, 359, 368, 373, 401, 412, 464, 471, 472, 704, 734, 753, 778, 784, 871, 886, 931, 944, 959, 3402, 3405], "permittivity_that_each_adds": null, "other_optical_frequencies_cm-1": [-32, 38, 49, 58, 69, 79, 82, 87, 94, 106, 111, 121, 122, 126, 145, 151, 160, 160, 177, 194, 194, 199, 221, 229, 246, 298, 303, 310, 322, 334, 341, 346, 348, 353, 362, 363, 366, 383, 390, 406, 424, 438, 459, 465, 714, 717, 719, 732, 781, 786, 807, 870, 893, 921, 932, 955, 958, 965, 3400, 3405], "highest_polar_longitudinal_frequency_cm-1": 3428}, "measured": ["Measured: size of the birefringence 0.165 (descloizite)."], "ground_state": {"method": "r²SCAN", "program": "dft", "energy_above_hull_meV_per_atom": 0, "magnetic_order": "none"}, "notes_on_the_results": {"notes": ["The static permittivity is too unsure to count as a result. A vibration at Γ is imaginary, at 32i cm⁻¹, so in r²SCAN the crystal would distort, unless zero-point motion or heat holds it. The ions' response holds only at a minimum. Moving the atoms along the vibration at 32i cm⁻¹ would lower the space group to P2_12_12_1. As calculated, the static permittivity would be 19.9 along a, 20.2 along b and 20.0 along c, with a mean of 20.0.", "The lowest optical vibration's kinetic energy is 50% Pb and 37% O, and the highest one's 94% H.", "By site, the lowest vibration's kinetic energy is 50% Pb, 25% O3 and 11% O4.", "The structure's symmetry forbids piezoelectricity."]}, "run_times": {"this_property": ["r²SCAN DFPT Γ-point phonons, permittivity and Born charges with their ground state (36 atoms, 24 k-points, further k-points of its own for the field's response): 99 s on 16 vCPUs (AMD EPYC)."]}}